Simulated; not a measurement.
{"formula": "Sc3Zn2Ga", "space_group": "P4/mmm", "property": "optical response and colour of a metal", "method": {"name": "r²SCAN", "program": "dft", "known_error": "In our tests on 21 metals, its reflectance near 633 nm missed the measured one by 4 percentage points in the median, but by 19 to 28 in copper, TiN and AuAl₂, and in an earlier test by 38 in VN."}, "notes": ["The spectrum is that of independent particles, without local fields or spin–orbit coupling. The free electrons' damping isn't calculated, but taken as 0.1 eV. The transitions between bands are smeared by 0.1 eV, and their lifetimes, which would smooth peaks and dips, are left out.", "A reflectance is a flat surface's at normal incidence, and the colour is that of its mirror reflection in daylight. They and ε are means over polarisations. The film is free-standing and has that mean ε, and the sunlight is AM1.5G. The sphere is far smaller than the wavelength, and a value for a range is a mean over photon energy.", "The lowest plasmon is taken as the first energy at which ε₁ rises through zero with an ε₂ under 2, or under 5 if that zero is sharp. The strongest peak of energy loss can lie far higher. Over 8 eV ε₁ often grazes zero, so the plasmon can be many eV wide, and another zero could have counted. Its energy hasn't been tested against measurement."], "caution": "The crystal's structure or ground state is in some doubt; see the notes after the results.", "values": {"unscreened_plasma_energy_of_free_electrons_eV": 3.69, "least_unscreened_plasma_energy_over_polarisations_eV": 3.57, "polarisation_of_plasmon_and_onset": "none, as they are those of the mean ε", "lowest_plasmon_eV": 13.69, "interband_onset_eV": null, "reflectance_percent": {"450 nm": 48, "550 nm": 54, "633 nm": 56, "650 nm": 56}, "permittivity_at_633_nm": {"ε1": 0.48, "ε2": 23}, "interband_ε2": {"0.5 eV": 9.9, "0.75 eV": 4.5, "1 eV": 10, "1.25 eV": 23, "1.5 eV": 28, "2 eV": 22, "3 eV": 14, "5 eV": 8.0}, "colour_CIELAB": {"L*": 78, "a*": 1, "b*": 5, "C*": 5}, "sunlight_absorbed_by_an_opaque_piece_percent": 47, "daylight_through_a_10_nm_film_percent": 24, "width_of_hyperbolic_range_eV": 0.0, "absorption_of_a_small_sphere_in_water_um2_per_um3": {"400 to 700 nm": 15, "700 to 1350 nm": 3.9}, "mean_interband_ε2_from_800_to_2500_nm": 15}, "structure": {"cell": {"a": 3.33, "c": 10.011}, "sites": [["Sc", "1a", 0, 0, 0], ["Sc", "2g", 0, 0, 0.3315], ["Zn", "2h", 0.5, 0.5, 0.1631], ["Ga", "1d", 0.5, 0.5, 0.5]], "relaxed_in": "r²SCAN", "starting_structure": "a calculated one from the Alexandria database"}, "ground_state": {"method": "r²SCAN", "program": "dft", "energy_above_hull_meV_per_atom": 13, "magnetic_order": "none"}, "notes_on_the_results": {"notes": ["The free electrons' plasma energy is 3.69 eV (3.8 across c and 3.6 along c). The mean ε₁ first rises through zero at 0.79 eV, but with an ε₂ of 7.4 that is too damped to count as a plasmon. The lowest zero that is sharp, or has little loss, is the plasmon at 13.69 eV.", "Up to 8 eV, the mean ε₂ of the transitions between bands has local peaks of 28 at 1.5 eV and 11 at 6.0 eV. It is already over 1 at 0.3 eV, the lowest energy that is looked at, so no onset is given. A clear window, in which it stays under 1 just above the plasmon, is looked for only where the plasmon lies under 5 eV.", "At 633 nm, by axis, ε is 0.92 + 23i across c and −0.41 + 22i along c.", "Between 0.5 and 5 eV, a small sphere of it in water absorbs with its most prominent peak at 0.77 eV, where its cross-section for each volume is 11 μm² per μm³ and ε is −2.7 + 7.5i for the polarisation that absorbs most. By 5 eV that cross-section has risen further, to 57. The sphere's plasmon needs ε₁ near −3.5 and a small ε₂.", "From 4.88 eV to 5.33 eV, ε₁ is negative for one polarisation and positive for another, and that is the widest of several such stretches. But to count as hyperbolic it has to be larger in size than ε₂ in both, and no such range is 0.05 eV wide. Within that stretch it comes nearest at 5.17 eV, where ε is 0.48 + 7.5i across c and −0.47 + 7.6i along c.", "The remaining notes are on the crystal's structure and ground state.", "Another structure of this formula, one from Alexandria in space group P-3m1, lies 13 meV per atom below the crystal."]}, "run_times": {"this_property": ["r²SCAN single point with independent-particle optics (6 atoms, 486 k-points, 85 bands, k·p interpolation between the k-points): 31 s on 4 vCPUs (AMD EPYC)."]}}